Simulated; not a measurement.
{"formula": "ZnInAlO4", "space_group": "Cmcm", "property": "spin–orbit splittings at the band edges", "method": {"name": "r²SCAN with spin–orbit coupling", "program": "dft", "known_error": "In our tests on 11 semiconductors with no atom heavier than tellurium, r²SCAN's split-off energies were typically 5% under the measured ones (in Carrier and Wei, arXiv:cond-mat/0403409), while its gaps are usually too narrow, and its spin splittings have had only one test against measurement (Sakano et al., arXiv:1205.3005)."}, "notes": ["The bands, and so the gap, were made self-consistent with spin–orbit coupling, with no atom moved.", "The crystal has an inversion, which with time reversal keeps every level twofold, so no band's spins are split.", "Coordinates of k are in the reciprocal axes of the conventional cell.", "The remaining notes are on the crystal's structure and ground state.", "The gap of an oxide of Zn, Cd, In or tetravalent Sn in r²SCAN is often half the real one."], "structure": {"cell": {"a": 5.771, "b": 8.797, "c": 6.348}, "sites": [["Zn", "4c", 0, 0.3353, 0.25], ["In", "4a", 0, 0, 0], ["Al", "4c", 0, 0.6494, 0.25], ["O", "8f", 0, 0.2409, 0.5213], ["O", "8g", 0.2355, 0.5143, 0.25]], "relaxed_in": "r²SCAN", "starting_structure": "a calculated one from the Alexandria database"}, "values": {"r²SCAN_gap_without_the_coupling_eV": 2.22, "r²SCAN_gap_with_the_coupling_eV": 2.23, "valence_top_at": "zone-boundary point k = (0, 1, 0)", "conduction_bottom_at": "Γ", "valence_spin_splitting_meV": 0, "valence_spin_splitting_coefficient_α_eV_Å": 0, "conduction_spin_splitting_meV": 0, "conduction_spin_splitting_coefficient_α_eV_Å": 0}, "ground_state": {"method": "r²SCAN", "program": "dft", "energy_above_hull_meV_per_atom": 92, "magnetic_order": "none"}, "notes_on_the_results": {"notes": ["Without the coupling, neither edge is a threefold level that lies clear of the other bands, so no split-off energy is given."]}, "run_times": {"this_property": ["r²SCAN+SOC single point with band energies (14 atoms, 60 k-points, with a search for the band edges over many further k-points): 12 s on 16 vCPUs (AMD EPYC)."]}}